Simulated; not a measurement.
{"formula": "Y4Pt", "space_group": "I4/m", "property": "electric field gradients and quadrupole couplings", "method": {"name": "r²SCAN", "program": "dft", "known_error": "These runs use the DFT code's usual PAW data, as the ground state did."}, "notes": ["The gradients are for atoms at rest. Vzz is the tensor's principal value of largest size.", "Spin–orbit coupling is left out, which can move the gradients at and beside Pt. In our tests it moved some heavy elements' by next to nothing, and Bi's in Bi₂Se₃ by over half.", "We haven't compared a gradient at Pt with measurement, so the known error doesn't cover it.", "The gradients are those of the magnetic state, whose order, uneven filling of the orbitals or slight distortion can give a site a gradient or an asymmetry that the structure's symmetry forbids. Where it makes a site's atoms differ, the largest is given.", "The remaining notes are on the crystal's structure and ground state.", "r²SCAN can give a metal moments that are too large, or that the real one lacks, and can choose the wrong order."], "caution": "Some of these results are doubtful; see the notes after them.", "structure": {"cell": {"a": 8.889, "c": 3.615}, "sites": [["Y", "8h", 0.242, 0.4274, 0], ["Pt", "2a", 0, 0, 0]], "relaxed_in": "r²SCAN", "starting_structure": "a calculated one from the Alexandria database"}, "values": {"sites": {"Y": {"Vzz_1e21_V_per_m2": 4.06, "asymmetry": 0.16}, "Pt": {"Vzz_1e21_V_per_m2": 7.86, "asymmetry": 0.0, "Vzz_axis": "along c"}}}, "ground_state": {"method": "r²SCAN", "program": "dft", "energy_above_hull_meV_per_atom": 75, "magnetic_order": "antiferromagnetic"}, "notes_on_the_results": {"notes": ["By Löwdin's projections in the DFT code, Pt's d orbitals hold 8.99 electrons, and dxy + dx²−y² − (dxz + dyz)/2 − dz² is −0.04, with z along the axis of Vzz. These counts move charge from anions to cations, so they compare only between sites with like neighbours, and to about 0.03 electron. A positive imbalance makes Vzz more positive, but uneven p orbitals, which aren't counted, often outweigh it.", "The gradient at Pt is what is left of large parts that cancel.", "At Y, a coarser mesh of k-points may change the gradient by up to a quarter, or by 0.04 × 10²¹ V/m² where it is small."]}, "run_times": {"this_property": ["r²SCAN single point with electric field gradients (10 atoms, 1,372 k-points, spin-polarised): 54 s on 16 vCPUs (Intel Xeon).", "r²SCAN single point with electric field gradients on a coarser k-mesh as a check (10 atoms, 600 k-points, spin-polarised): 92 s on 16 vCPUs (Intel Xeon).", "r²SCAN single point, 2 runs (10 atoms, 324 k-points, spin-polarised): 37 to 56 s each on 16 vCPUs (AMD EPYC).", "Together these used 64 vCPU-minutes."]}}